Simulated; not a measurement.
{"formula": "CdZnSe2", "space_group": "I-42d", "property": "doping limits", "method": {"name": "r²SCAN+rVV10 supercells of the charged native defects, at one k-point, corrected for their size, and set against HSE06's band edges", "program": "VASP 6.6.1, with our DFT code for the band edges and the permittivity, and pydefect 0.10.1 for the correction", "known_error": "Where two crystals' limits differed by 0.75 eV or more, the one with the lower value had reached the higher measured carrier density in 26 of 26 p-type pairs, mostly against three oxides, and 36 of 47 n-type ones, and in wide gaps the limits can be too hopeful by 0.7 eV or more."}, "notes": ["The limits are from vacancies of Cd, Zn and Se; interstitial Cd, Zn and Se; the antisites Se on Cd, Se on Zn, Cd on Se and Zn on Se. Net charges are in brackets, with any spin. With its electrons paired, each is taken at its usual charges, or, if it has none, at growing charges of both signs, up to one that is too great for it, and beyond 4 only as far as its ions' full charges lead. Unpaired electrons are tried where one of those states has a level for them. A listed state needn't be the defect's stable one anywhere in the gap, and at a high charge may include carriers that the host traps beside it. The supercell has 48 atoms, and its images lie 11.0 Å apart. There, at one mean-value k-point, away from Γ, VASP relaxed 46 defect structures with PBEsol, and then, with r²SCAN+rVV10, each defect's best at each charge that it held. A relaxation stops, often at its first step in the second functional, once it is predicted to gain under 4 meV more in the first or 8 meV in the second, and that gain is counted. One that runs out of steps may have up to 50 meV left. The size correction (after Kumagai and Oba) uses a static permittivity of 9.7.", "A limit is the Fermi level at which the first of these native defects costs nothing, and says nothing of whether a dopant dissolves or is shallow.", "The remaining notes are on the crystal's structure and ground state.", "The gap in r²SCAN+rVV10 is typically 20 to 30% too narrow, by our tests."], "structure": {"cell": {"a": 5.895, "c": 11.604}, "sites": [["Cd", "4a", 0, 0, 0], ["Zn", "4b", 0, 0, 0.5], ["Se", "8d", 0.278, 0.25, 0.125]], "relaxed_in": "r²SCAN+rVV10", "starting_structure": "a calculated one from the Alexandria database"}, "values": {"host_band_gap_eV": 1.9, "p_type_limit_above_valence_band_eV": -0.34, "n_type_limit_below_conduction_band_eV": -0.5, "growth_for_these_limits": "the best for each doping"}, "ground_state": {"method": "r²SCAN+rVV10", "program": "our DFT code", "energy_above_hull_meV_per_atom": 4, "magnetic_order": "none"}, "notes_on_the_results": {"notes": ["Aligned by the mean electrostatic potential, HSE06's valence-band top lies 0.30 eV below r²SCAN+rVV10's, and its conduction-band bottom 0.25 eV above r²SCAN+rVV10's, whose gap is 1.35 eV with the supercell's settings. The chemical potentials are bounded by the crystal's competing phases, calculated in our DFT code with r²SCAN+rVV10 at 0 K. Any lower form of its own formula is ignored. These energies put the crystal 4 meV per atom above its competing phases of other formulas, which is within the functional's error, so it is taken as level with them, which narrows the chemical potentials' range or fixes them.", "p-type limit: −0.34 eV, counted from the valence-band top into the gap, and so inside the band. Only with the Fermi level there would interstitial Zn (2+) cost nothing. This is with chemical potentials, counted from the elements at 0 K, of −1.45 eV for Cd, −1.66 eV for Zn and 0.00 eV for Se, in equilibrium with elemental Se, solid CdSe from the Materials Project and solid ZnSe from the Materials Project.", "In that growth, with the Fermi level at the valence-band top, the formation energies, in the order in which the donors would pin it, are 0.68 eV for interstitial Zn (2+), 0.90 eV for interstitial Cd (2+), 0.91 eV for Se on Zn (2+), 0.96 eV for Se on Cd (2+), 1.25 eV for the Se vacancy (2+), 3.32 eV for Zn on Se (4+), 3.45 eV for Cd on Se (4+), 1.05 eV for Se on Cd (+, spin 1/2), 3.16 eV for Cd on Se (3+, spin 1/2), 1.09 eV for Se on Zn (+, spin 1/2), 3.56 eV for Zn on Se (3+, spin 1/2), 2.69 eV for Cd on Se (2+), 3.43 eV for Zn on Se (2+), 4.12 eV for Cd on Se (+, spin 1/2) and 4.59 eV for Zn on Se (+, spin 1/2). Where a defect costs more at a greater charge, by these energies it never takes that charge with the Fermi level in the gap. Interstitial Zn (2+) has 4 Se at 2.50 Å and 1 Cd at 3.02 Å.", "n-type limit: −0.50 eV, counted from the conduction-band bottom into the gap, and so inside the band. Only with the Fermi level there would the Zn vacancy (2−) cost nothing. This is with chemical potentials, counted from the elements at 0 K, of 0.00 eV for Cd, −0.20 eV for Zn and −1.45 eV for Se, in equilibrium with elemental Cd, solid CdSe from the Materials Project and solid ZnSe from the Materials Project.", "In that growth, with the Fermi level at the conduction-band bottom, the formation energies, in the order in which the acceptors would pin it, are 1.00 eV for the Zn vacancy (2−), 1.05 eV for the Cd vacancy (2−), 2.31 eV for the Se vacancy (2−), 5.04 eV for Zn on Se (3−, spin 1/2), 3.42 eV for Zn on Se (2−), 5.14 eV for Cd on Se (3−, spin 1/2), 3.44 eV for Cd on Se (2−), 6.88 eV for Zn on Se (4−), 7.04 eV for Cd on Se (4−), 2.17 eV for the Se vacancy (−, spin 1/2), 2.35 eV for the Zn vacancy (−, spin 1/2), 4.73 eV for interstitial Se (2−), 2.45 eV for the Cd vacancy (−, spin 1/2), 2.87 eV for Cd on Se (−, spin 1/2), 2.97 eV for Zn on Se (−, spin 1/2) and 4.60 eV for interstitial Se (−, spin 1/2). Where a defect costs more at a greater charge, by these energies it never takes that charge with the Fermi level in the gap. Around the Zn vacancy (2−), its 4 nearest Se (at first 2.45 Å away) move about 0.15 Å inwards.", "Se on Cd (4+), Se on Cd (3+), Se on Zn (4+) and Se on Zn (3+) are left out, since each doesn't hold that charge here, and takes electrons from the valence band or from distant atoms. Whether a defect holds a charge was tested only in PBEsol or r²SCAN, so a state that is left out might be held with the Fermi level between r²SCAN's band edge and HSE06's. The p-type limit lies beyond r²SCAN's own band edge, so such a state could pin the Fermi level sooner. A hole or an electron in a wide orbital that is made of a band's own states is taken to move with that band's edge from r²SCAN to HSE06. The formation energies above include that change, which is 0.30 eV for the Cd vacancy (−, spin 1/2), 0.30 eV for the Zn vacancy (−, spin 1/2), 0.51 eV for Cd on Se (4−), 0.25 eV for Cd on Se (3−, spin 1/2), 0.51 eV for Zn on Se (4−) and 0.25 eV for Zn on Se (3−, spin 1/2)."]}, "run_times": {"this_property": ["Our DFT code, r²SCAN single point, 2 runs (8 atoms): 6 s (75 k-points) and 8 s (200 k-points) on 4 vCPUs (AMD EPYC).", "Our DFT code, r²SCAN single point with band energies, 3 runs (8 atoms): from 6 s (75 k-points, bands at 3 k-points) to 10 s (5×5×5 k-mesh, bands at 4 k-points) on 4 vCPUs (AMD EPYC), summing to 26 s.", "Our DFT code, HSE06 single point (8 atoms, 75 k-points): 26 s on 16 vCPUs (AMD EPYC).", "Our DFT code, r²SCAN DFPT Γ-point phonons, permittivity and Born charges with their ground state (8 atoms, 147 k-points, further k-points of its own for the field's response): 54 s on 16 vCPUs (AMD EPYC).", "pydefect, finite-size charge corrections, 77 runs: 2 to 3 s each on 4 vCPUs, summing to 2.7 min.", "Its runs, timed or not, include those on the perfect crystal, and any on an element, but not those behind its hull of competing phases."]}}